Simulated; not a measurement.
{"formula": "CrGeIrO6", "space_group": "P4_2nm", "property": "Mössbauer parameters", "of": {"nucleus": "193Ir"}, "method": {"name": "r²SCAN", "program": "dft", "known_error": "These runs use the DFT code's usual PAW data, as the ground state did."}, "notes": ["The hyperfine field rests on the calculated magnetic order, leaves out its orbital and dipolar parts, which can be as large, and isn't given as a value. It has hardly been tested at this nucleus, and may be several times off.", "Spin–orbit coupling is left out, which can move the gradients at and beside Ir. In our tests it moved some heavy elements' by next to nothing, and Bi's in Bi₂Se₃ by over half.", "The gradients are those of the magnetic state, whose order, uneven filling of the orbitals or slight distortion can give a site a gradient or an asymmetry that the structure's symmetry forbids.", "The gradient at Ir depends on how its open d shell is filled, which spin–orbit coupling, left out here, can change. In our tests on four salts of Fe with nearly degenerate d orbitals, the splittings were mostly 1.6 to 3 times too large.", "The remaining notes are on the crystal's structure and ground state.", "The magnetic orders were compared without spin–orbit coupling, which is strong on Ir, and can change which is lowest.", "r²SCAN+U can choose the wrong magnetic order, or give one to a crystal that really has none."], "caution": "The crystal's structure or ground state is in some doubt; see the notes after the results.", "values": {"sites": {"Ir": {"isomer_shift_mm_per_s": -0.4, "quadrupole_splitting_mm_per_s": 3.47, "Vzz_1e21_V_per_m2": 21.9, "asymmetry": 0.39, "Vzz_axis": "at right angles to c (towards a neighbouring O)", "contact_hyperfine_field_T": null}}}, "structure": {"cell": {"a": 4.46, "c": 9.004}, "sites": [["Cr", "2a", 0, 0, 0], ["Ge", "2a", 0, 0, 0.3317], ["Ir", "2a", 0, 0, 0.6654], ["O", "4c", 0.192, 0.192, 0.4948], ["O", "4c", 0.192, 0.192, 0.1698], ["O", "4c", 0.1992, 0.1992, 0.8352]], "relaxed_in": "r²SCAN+U (U = 1 eV on Cr)", "starting_structure": "a calculated one from the Alexandria database"}, "ground_state": {"method": "r²SCAN+U", "program": "dft", "energy_above_hull_meV_per_atom": 18, "magnetic_order": "ferrimagnetic"}, "notes_on_the_results": {"notes": ["The parameters are for atoms at rest. Velocities are for the γ ray of 73 keV. They are calculated without the U, on the structure and in the magnetic order that r²SCAN+U gave. The splitting has the sign of eQVzz, for the ground level's tabulated quadrupole moment Q of +751 mb (Stone, IAEA, INDC(NDS)-0833, 2021).", "At Ir the calculation gives a contact hyperfine field of +68.1 T, counted as positive along the crystal's net spin moment.", "By Löwdin's projections in the DFT code, Ir's d orbitals hold 6.84 electrons, and dxy + dx²−y² − (dxz + dyz)/2 − dz² is +0.37, with z along the axis of Vzz. These counts move charge from anions to cations, so they compare only between sites with like neighbours, and to about 0.03 electron. A positive imbalance makes Vzz more positive, but uneven p orbitals, which aren't counted, often outweigh it.", "The isomer shift is against Ir metal, from the density at the nucleus by a straight line that is fitted to the measured shifts of 7 sites. So few sites make the known error itself unsure, and five of them are complex ions, which we calculated in salts of our own choice.", "The remaining notes are on the crystal's structure and ground state.", "The electrons with a U may settle in several states, and this is the lowest that a search found in this cell.", "The crystal has moments on Ir, which has no U, and in our tests on such compounds so narrow a gap in r²SCAN+U was typically a seventh of HSE06's.", "We don't give the band gap with spin–orbit coupling, which is in doubt."]}, "run_times": {"this_property": ["r²SCAN single point with electric field gradients (18 atoms, 980 k-points, spin-polarised): 11 min on 4 vCPUs (Intel Xeon).", "r²SCAN single point with electric field gradients on a coarser k-mesh as a check (18 atoms, 486 k-points, spin-polarised): 2.9 min on 4 vCPUs (Intel Xeon).", "r²SCAN single point (18 atoms, 75 k-points, spin-polarised): 32 s on 4 vCPUs (AMD EPYC).", "r²SCAN single point, 2 runs (18 atoms, 486 k-points, spin-polarised): 44 to 45 s each on 16 vCPUs (AMD EPYC).", "Together these used 80 vCPU-minutes."]}}